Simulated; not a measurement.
{"molecule": "RuH(CO)", "what": "How carbonylhydridoruthenium ionises, takes up an electron and breaks into ions, in the gas", "formula": "CHORu", "ligands": {"CO": "carbonyl"}, "about": "Each species is calculated as one molecule in vacuum, in its lowest form found. Molecules are chosen to fill series, and some have never been made.", "series": ["The ions of MH(CO), in the gas", "The ions of Ru(CO)X, in the gas", "The ions of RuHₙ(CO), in the gas", "The ions of RuH(CO)ₙ, in the gas", "Ions by the loss of H from MH(CO), in the gas", "Ions by the loss of X from Ru(CO)X, in the gas", "Ions by the loss of H from RuH(CO)ₙ, in the gas", "Ions by the loss of CO from MH(CO), in the gas", "Ions by the loss of CO from Ru(CO)X, in the gas", "Ions by the loss of CO from RuHₙ(CO), in the gas", "Ions by the loss of CO from RuH(CO)ₙ, in the gas"], "method": {"program": "PySCF 2.15.1, with density fitting. Our own code converges most of its orbitals, by direct minimisation, moves the atoms, and does some of its sums in a faster order.", "structures": "Relaxed in ωB97X-D3(BJ) and def2-TZVP (def2-SVP on C and H past 12 atoms), with core potentials beyond Kr, and with diffuse s and p functions for an anion. Differences of its forces gave the harmonic vibrations. Hirshfeld's charges and spins rest on spherical, spin-restricted Hartree–Fock atoms in their ground configurations, with fractional fillings.", "search": "A neutral's shapes, conformers and spins were searched with the learned potential OrbMol-v2, and then with DFT. Each ion was relaxed in its likely spins, first in def2-SVP, from the neutral's structure, from forms that the potential proposed and, with up to 8 atoms, from stretched and bent ones. It's the lowest form that any start reached, even if its bonds changed. Other isomers weren't searched for, and may lie lower.", "energies": "Differences of single points on those structures, with all electrons and scalar relativity (X2C), in x2c-TZVPPall with diffuse s, p and d functions (on H, x2c-TZVPall with a diffuse s). Each electronic state is the lowest found in ωB97X-D3(BJ), and the other methods start from it. Open shells are unrestricted, and so is a singlet where that was found to lower it. The main method is ωB97M-V, whose VV10 term is added after convergence, and B2GP-PLYP is a double hybrid. Each species has the spin that is lowest in ωB97M-V, unless all three other functionals put another lower. PBE0, and r²SCAN more so, tend to spread a hole or an extra electron too widely, which makes such ions too stable. An anion counts only if it holds its electron, in ωB97M-V and at its own structure, since the energy of one that doesn't depends on the basis.", "CCSD(T)": "On BHandHLYP's determinant of the same state, in x2c-QZVPPall with diffuse s to f functions (on H, x2c-TZVPPall with diffuse s and p). The empty orbitals are cut to the natural ones with fillings over about 10⁻⁴, and MP2 adds the rest. The valence is correlated, with the outer core of groups 1 to 12 and the filled d shell of groups 13 and 14. It isn't extrapolated to a complete basis.", "shared_terms": "Every method's value includes the same spin–orbit shift, from two-component X2C with Boettger's screening, in a split-valence basis, with 30% exact and 70% non-collinear Slater exchange, whose spin part is scaled where a transition metal's spin would otherwise change. In tests that scaling itself lowered a state by up to 0.14 eV (2% of an ionisation energy), and which states had it isn't recorded. The shift can also miss much of a degenerate level's lowering, which matters most in small radicals of heavy metals. Adiabatic values and thresholds are for 0 K, with the same unscaled zero-point energies. Vertical ones have none. An affinity is positive where the anion lies below the neutral.", "neutrals_whose_search_was_refined_in_PBE0-D3(BJ)_in_dft": ["CO"]}, "checks_against_measurements": ["On 24 measured vertical ionisation energies of transition metals' compounds (d⁰ and d¹⁰ halides and oxides, metallocenes and two carbonyls), ωB97M-V is off by a mean of 0.22 eV (2.3%), which passes the limit of 5% that was set beforehand, as do its trends. It had no case like this one, so this counts as unchecked.", "On 23 measured adiabatic ionisation energies of transition metals' compounds (small oxides, carbonyls, Cp compounds and three monofluorides), ωB97M-V is off by a mean of 0.22 eV (2.9%), which passes the limit of 5% that was set beforehand, as do its trends. It had no case like this one, so this counts as unchecked.", "On 36 measured adiabatic electron affinities of transition metals' compounds (mostly oxides and carbonyls, with only two halides), ωB97M-V is off by a mean of 0.20 eV (9.8%), which passes the limit of 12% that was set beforehand, as do its trends. It had no case like this one, so this counts as unchecked.", "On 14 measured vertical detachment energies (two thirds of them of metal halides' closed-shell anions), ωB97M-V is off by a mean of 0.13 eV (2.7%), but that is too few to judge. It gave no value for 1 more. Its mean signed error is -2.0%, and its largest is 0.22 eV. Its differences between related molecules are 17% off, and 5 of the 5 that are clearly not zero have the right sign. The other methods' mean errors are PBE0-D3(BJ) 11.1% on 14, r²SCAN-D4 15.0% on 14, B2GP-PLYP-D3(BJ) 5.4% on 14, CCSD(T) 1.2% on 14.", "On 16 measured thresholds of dissociative ionisation (of halomethanes, three hydrides and three carbonyls), ωB97M-V is off by a mean of 0.25 eV (2.1%), which passes the limit of 3% that was set beforehand, as do its trends. It had no case like this one, so this counts as unchecked.", "Vertical affinities and the other thresholds have no check of their own."], "check_of_the_search": "120 of these molecules, of up to 25 atoms, were drawn at random and calculated again from other starts, with twice the search. Of 63 main-group ones, 59 kept their ionisation energies and adiabatic affinity within 0.05 eV (about 0.5% of an ionisation energy), and in 1 a value changed by over 0.2 eV or only one search found the ion. Of 57 with a transition metal, 54 kept their ionisation energies and adiabatic affinity within 0.05 eV (about 0.5% of an ionisation energy), and in none a value changed by over 0.2 eV or only one search found the ion.", "check_in_a_second_code": "Psi4 1.11 repeated ωB97M-V's single points for 56 small molecules drawn at random, from its own first guess and with no search for the electronic state. Of 99 adiabatic ionisation energies and affinities, 88 agree within 0.02 eV (about 0.2% of an ionisation energy, or 1% of an affinity), and 9 differ by over 0.1 eV. In 8 of those Psi4's total energies are the higher, as they would be if it stopped in a higher state. The median difference is 0.3 meV. ", "doubts": ["Some of these results are doubtful; see the notes after them."], "ionisation": {"vertical_ionisation_energy": {"eV": {"ωB97M-V": 8.09, "PBE0-D3(BJ)": 8.14, "r²SCAN-D4": 8.22, "B2GP-PLYP-D3(BJ)": 8.26, "CCSD(T)": 8.18}, "agreement": "They agree on its sign, and span 0.17 eV (2% of ωB97M-V's).", "of_which_eV": {"spin–orbit": 0.0}}, "adiabatic_ionisation_energy": {"eV": {"ωB97M-V": 7.88, "PBE0-D3(BJ)": 8.02, "r²SCAN-D4": 8.16, "B2GP-PLYP-D3(BJ)": 8.15, "CCSD(T)": 8.05}, "agreement": "They agree on its sign, and span 0.28 eV (4% of ωB97M-V's).", "of_which_eV": {"zero-point": 0.0, "spin–orbit": 0.0}}, "the_ion's_relaxation_from_the_neutral's_structure_in_ωB97M-V_eV": -0.21, "the_orbital_that_is_emptied_in_ωB97M-V": {"percent_on": {"Ru 4d": 100}, "rms_radius_Å": 1.0, "without_that_electron_it_is_a": "triplet"}}, "attachment": {"vertical_electron_affinity": {"eV": {"ωB97M-V": 0.65, "PBE0-D3(BJ)": 0.78, "r²SCAN-D4": 0.92, "B2GP-PLYP-D3(BJ)": 0.7, "CCSD(T)": 0.92}, "agreement": "They agree on its sign, and span 0.27 eV (42% of ωB97M-V's).", "of_which_eV": {"spin–orbit": 0.0}}, "adiabatic_electron_affinity": {"eV": {"ωB97M-V": 1.01, "PBE0-D3(BJ)": 0.87, "r²SCAN-D4": 0.68, "B2GP-PLYP-D3(BJ)": 1.04, "CCSD(T)": 1.12}, "agreement": "They agree on its sign, and span 0.44 eV (44% of ωB97M-V's).", "of_which_eV": {"zero-point": 0.04, "spin–orbit": 0.0}}, "anion's_vertical_detachment_energy": {"eV": {"ωB97M-V": 1.93, "PBE0-D3(BJ)": 1.7, "r²SCAN-D4": 1.59, "B2GP-PLYP-D3(BJ)": 2.0, "CCSD(T)": 1.96}, "agreement": "They agree on its sign, and span 0.41 eV (21% of ωB97M-V's).", "of_which_eV": {"spin–orbit": 0.0}}, "the_ion's_relaxation_from_the_neutral's_structure_in_ωB97M-V_eV": -0.31, "the_extra_electron's_orbital_in_the_relaxed_anion_in_ωB97M-V": {"percent_on": {"Ru 5s": 52, "Ru 4d": 45}, "rms_radius_Å": 1.8, "without_that_electron_it_is_a": "quartet"}}, "breaking": {"a_threshold_is": "The least energy that an electron has to bring, for two parts at rest in their lowest forms. An ion can appear later than that, since no barrier or rate of breaking is calculated, and attachment happens only at the molecule's resonances, which aren't calculated either. A negative threshold means that the step gives out energy. To break a bond into neutrals or an ion pair, an electron usually has to excite the molecule first, which can take several eV more than the energy given. Only the breaks that are listed were calculated, and another, such as one within a ligand or the loss of H2 or HX, may need less.", "breaks": [{"parts": [{"species": "Ru(CO)", "name": "carbonylruthenium", "spins": {"Ru(CO)": "triplet", "Ru(CO)⁺": "quartet", "Ru(CO)⁻": "doublet"}, "in_ωB97M-V_eV": {"adiabatic ionisation energy": 7.4, "adiabatic electron affinity": 0.92}}, {"species": "H", "name": "hydrogen atom", "spins": {"H": "doublet", "H⁺": "singlet", "H⁻": "singlet"}, "in_ωB97M-V_eV": {"adiabatic ionisation energy": 13.45, "adiabatic electron affinity": 0.76}}], "thresholds": [{"bond dissociation energy at 0 K": "RuH(CO) → Ru(CO) + H", "eV": {"ωB97M-V": 2.8, "PBE0-D3(BJ)": 2.71, "r²SCAN-D4": 2.84, "B2GP-PLYP-D3(BJ)": 2.73, "CCSD(T)": 2.87}, "agreement": "They agree on its sign, and span 0.16 eV (6% of ωB97M-V's).", "of_which_eV": {"zero-point": -0.19, "spin–orbit": -0.02}}, {"dissociative ionisation": "e⁻ + RuH(CO) → Ru(CO)⁺ + H + 2 e⁻", "eV": {"ωB97M-V": 10.19, "PBE0-D3(BJ)": 10.3, "r²SCAN-D4": 10.63, "B2GP-PLYP-D3(BJ)": 10.41, "CCSD(T)": 10.41}, "agreement": "They agree on its sign, and span 0.44 eV (4% of ωB97M-V's).", "of_which_eV": {"zero-point": -0.19, "spin–orbit": -0.01}, "dissociation_energy_of_RuH(CO)⁺_into_these_in_ωB97M-V_eV": 2.31}, {"dissociative ionisation": "e⁻ + RuH(CO) → Ru(CO) + H⁺ + 2 e⁻", "eV": {"ωB97M-V": 16.25, "PBE0-D3(BJ)": 16.35, "r²SCAN-D4": 16.44, "B2GP-PLYP-D3(BJ)": 16.31, "CCSD(T)": 16.48}, "agreement": "They agree on its sign, and span 0.23 eV (1% of ωB97M-V's).", "of_which_eV": {"zero-point": -0.19, "spin–orbit": -0.02}, "dissociation_energy_of_RuH(CO)⁺_into_these_in_ωB97M-V_eV": 8.37}, {"dissociative attachment": "e⁻ + RuH(CO) → Ru(CO)⁻ + H", "eV": {"ωB97M-V": 1.88, "PBE0-D3(BJ)": 1.68, "r²SCAN-D4": 1.64, "B2GP-PLYP-D3(BJ)": 1.66, "CCSD(T)": 1.54}, "agreement": "They agree on its sign, and span 0.34 eV (18% of ωB97M-V's).", "of_which_eV": {"zero-point": -0.19, "spin–orbit": -0.03}, "dissociation_energy_of_RuH(CO)⁻_into_these_in_ωB97M-V_eV": 2.89}, {"dissociative attachment": "e⁻ + RuH(CO) → Ru(CO) + H⁻", "eV": {"ωB97M-V": 2.03, "PBE0-D3(BJ)": 2.13, "r²SCAN-D4": 2.16, "B2GP-PLYP-D3(BJ)": 2.22, "CCSD(T)": 2.15}, "agreement": "They agree on its sign, and span 0.19 eV (9% of ωB97M-V's).", "of_which_eV": {"zero-point": -0.19, "spin–orbit": -0.02}, "dissociation_energy_of_RuH(CO)⁻_into_these_in_ωB97M-V_eV": 3.04}, {"ion pair": "e⁻ + RuH(CO) → Ru(CO)⁺ + H⁻ + e⁻", "eV": {"ωB97M-V": 9.43, "PBE0-D3(BJ)": 9.71, "r²SCAN-D4": 9.95, "B2GP-PLYP-D3(BJ)": 9.91, "CCSD(T)": 9.68}, "agreement": "They agree on its sign, and span 0.52 eV (6% of ωB97M-V's).", "of_which_eV": {"zero-point": -0.19, "spin–orbit": -0.01}}]}, {"parts": [{"species": "RuH", "name": "ruthenium monohydride", "spins": {"RuH": "quartet", "RuH⁺": "quintet", "RuH⁻": "triplet"}, "in_ωB97M-V_eV": {"adiabatic ionisation energy": 8.23, "adiabatic electron affinity": 0.66}}, {"species": "CO", "name": "carbon monoxide", "spins": {"CO": "singlet", "CO⁺": "doublet"}, "in_ωB97M-V_eV": {"adiabatic ionisation energy": 14.21}, "notes": ["No form of CO⁻ was found that holds its electron and lies less than 1 eV above CO, in ωB97X-D3(BJ) and without zero-point energy."]}], "thresholds": [{"bond dissociation energy at 0 K": "RuH(CO) → RuH + CO", "eV": {"ωB97M-V": 1.96, "PBE0-D3(BJ)": 2.27, "r²SCAN-D4": 2.55, "B2GP-PLYP-D3(BJ)": 2.37, "CCSD(T)": 2.17}, "agreement": "They agree on its sign, and span 0.59 eV (30% of ωB97M-V's).", "of_which_eV": {"zero-point": -0.14, "spin–orbit": -0.02}}, {"dissociative ionisation": "e⁻ + RuH(CO) → RuH⁺ + CO + 2 e⁻", "eV": {"ωB97M-V": 10.19, "PBE0-D3(BJ)": 10.53, "r²SCAN-D4": 10.88, "B2GP-PLYP-D3(BJ)": 10.56, "CCSD(T)": 10.32}, "agreement": "They agree on its sign, and span 0.69 eV (7% of ωB97M-V's).", "of_which_eV": {"zero-point": -0.14, "spin–orbit": -0.02}, "dissociation_energy_of_RuH(CO)⁺_into_these_in_ωB97M-V_eV": 2.31}, {"dissociative ionisation": "e⁻ + RuH(CO) → RuH + CO⁺ + 2 e⁻", "eV": {"ωB97M-V": 16.18, "PBE0-D3(BJ)": 16.24, "r²SCAN-D4": 16.39, "B2GP-PLYP-D3(BJ)": 16.4, "CCSD(T)": 16.17}, "agreement": "They agree on its sign, and span 0.23 eV (1% of ωB97M-V's).", "of_which_eV": {"zero-point": -0.13, "spin–orbit": -0.02}, "dissociation_energy_of_RuH(CO)⁺_into_these_in_ωB97M-V_eV": 8.3}, {"dissociative attachment": "e⁻ + RuH(CO) → RuH⁻ + CO", "eV": {"ωB97M-V": 1.3, "PBE0-D3(BJ)": 1.66, "r²SCAN-D4": 1.84, "B2GP-PLYP-D3(BJ)": 1.86, "CCSD(T)": 1.43}, "agreement": "They agree on its sign, and span 0.56 eV (43% of ωB97M-V's).", "of_which_eV": {"zero-point": -0.15, "spin–orbit": -0.02}, "dissociation_energy_of_RuH(CO)⁻_into_these_in_ωB97M-V_eV": 2.31}, {"ion pair": "e⁻ + RuH(CO) → RuH⁻ + CO⁺ + e⁻", "eV": {"ωB97M-V": 15.52, "PBE0-D3(BJ)": 15.64, "r²SCAN-D4": 15.68, "B2GP-PLYP-D3(BJ)": 15.89, "CCSD(T)": 15.43}, "agreement": "They agree on its sign, and span 0.46 eV (3% of ωB97M-V's).", "of_which_eV": {"zero-point": -0.15, "spin–orbit": -0.02}}]}], "notes": ["In ωB97M-V the lowest dissociative ionisation here is e⁻ + RuH(CO) → Ru(CO)⁺ + H + 2 e⁻, at 10.19 eV. Another is lower in CCSD(T).", "In ωB97M-V the lowest dissociative attachment here is e⁻ + RuH(CO) → RuH⁻ + CO, at 1.30 eV. Another is lower in r²SCAN-D4 and B2GP-PLYP-D3(BJ)."]}, "structures": [{"species": "RuH(CO)", "spin": "doublet", "⟨S²⟩_in_ωB97M-V": 0.75, "spins_relaxed": ["doublet", "quartet"], "starts_relaxed": {"by the learned potential": 38, "by DFT": 10}, "in_ωB97X-D3(BJ)": {"parts": [{"part": "Ru", "count": 1, "Hirshfeld_charge_e": 0.28, "Hirshfeld_spin": 1.01}, {"part": "H", "count": 1, "distances_Å": {"Ru–H": 1.562}, "Hirshfeld_charge_e": -0.11, "Hirshfeld_spin": -0.01}, {"part": "CO", "count": 1, "distances_Å": {"Ru–C": 1.786}, "Hirshfeld_charge_e": -0.17, "Hirshfeld_spin": 0.0}], "angles_degrees": {"C–Ru–H": [85]}, "zero_point_energy_eV": 0.395, "harmonic_wavenumbers_cm⁻¹": "368 418 569 807 2062 2145", "atoms_Å": "Ru 0.000 0.000 0.000; H -0.529 -1.079 0.997; C 0.774 -1.382 -0.825; O 1.256 -2.301 -1.327"}}, {"species": "RuH(CO)⁺", "spin": "triplet", "⟨S²⟩_in_ωB97M-V": 2.01, "spins_relaxed": ["singlet", "triplet", "quintet"], "electronic_energies_of_other_low_spins_over_this_one_eV": {"singlet": {"ωB97M-V": 0.28, "PBE0-D3(BJ)": 0.3, "r²SCAN-D4": 0.25, "B2GP-PLYP-D3(BJ)": 0.31, "note": "This is a mixture of spins (⟨S²⟩ is 0.85 in ωB97M-V), so the pure singlet's gap may differ much. It's probably about twice as large."}}, "starts_relaxed": {"by the learned potential": 40, "by DFT": 13}, "in_ωB97X-D3(BJ)": {"parts": [{"part": "Ru", "count": 1, "Hirshfeld_charge_e": 0.82, "Hirshfeld_spin": 1.98}, {"part": "H", "count": 1, "distances_Å": {"Ru–H": 1.553}, "Hirshfeld_charge_e": 0.02, "Hirshfeld_spin": 0.01}, {"part": "CO", "count": 1, "distances_Å": {"Ru–C": 1.884}, "Hirshfeld_charge_e": 0.15, "Hirshfeld_spin": 0.01}], "angles_degrees": {"C–Ru–H": [78]}, "zero_point_energy_eV": 0.394, "harmonic_wavenumbers_cm⁻¹": "366 379 460 680 2206 2266", "atoms_Å": "Ru 0.000 0.000 0.000; H -0.303 -1.215 0.918; C 0.843 -1.418 -0.911; O 1.335 -2.284 -1.431"}}, {"species": "RuH(CO)⁻", "spin": "triplet", "⟨S²⟩_in_ωB97M-V": 2.05, "spins_relaxed": ["singlet", "triplet", "quintet"], "electronic_energies_of_other_low_spins_over_this_one_eV": {"singlet": {"ωB97M-V": 0.28, "PBE0-D3(BJ)": 0.0, "r²SCAN-D4": -0.35, "B2GP-PLYP-D3(BJ)": 0.23, "note": "This is a mixture of spins (⟨S²⟩ is 0.46 in ωB97M-V), so the pure singlet's gap may differ much."}}, "starts_relaxed": {"by the learned potential": 23, "by DFT": 12}, "in_ωB97X-D3(BJ)": {"parts": [{"part": "Ru", "count": 1, "Hirshfeld_charge_e": -0.23, "Hirshfeld_spin": 2.15}, {"part": "H", "count": 1, "distances_Å": {"Ru–H": 1.77}, "Hirshfeld_charge_e": -0.32, "Hirshfeld_spin": 0.0}, {"part": "CO", "count": 1, "distances_Å": {"Ru–C": 1.836}, "Hirshfeld_charge_e": -0.45, "Hirshfeld_spin": -0.15}], "angles_degrees": {"C–Ru–H": [180]}, "zero_point_energy_eV": 0.355, "harmonic_wavenumbers_cm⁻¹": "222 226 541 639 639 1506 1951", "atoms_Å": "Ru 0.000 0.000 0.000; H -0.985 0.283 1.444; C 1.020 -0.295 -1.498; O 1.669 -0.486 -2.452"}}], "notes_on_the_results": {"doubts": ["CCSD(T) is unsure, since its triples move it by 0.69 eV for e⁻ + RuH(CO) → RuH⁺ + CO + 2 e⁻.", "The methods disagree on the spin of RuH(CO)⁻: the singlet is lower in r²SCAN-D4, by up to 0.35 eV. The relaxed RuH(CO)⁻ is taken as the triplet in every method.", "In the reference determinant of B2GP-PLYP-D3(BJ), RuH(CO)⁻ is a mixture of spins (⟨S²⟩ is 2.17, against 2.00 for a pure triplet), which makes B2GP-PLYP-D3(BJ) less sure.", "In the reference determinant of CCSD(T), Ru(CO)⁻ is a mixture of spins (⟨S²⟩ is 1.14, against 0.75 for a pure doublet), which makes CCSD(T) and B2GP-PLYP-D3(BJ) less sure.", "The methods disagree on the spin of RuH⁺: the triplet is lower in ωB97M-V, by up to 0.20 eV. The relaxed RuH⁺ is taken as the quintet in every method.", "In ωB97M-V, RuH⁻ is a mixture of spins (⟨S²⟩ is 2.32, against 2.00 for a pure triplet), and no energy is corrected for that.", "In ωB97M-V, RuH(CO)⁻ at the neutral's structure is a mixture of spins (⟨S²⟩ is 0.53, against 0.00 for a pure singlet), and no energy is corrected for that.", "In r²SCAN-D4 the vertical affinity is above the adiabatic one, by up to 0.28 eV in electronic energy, which a method's own lowest structures and states couldn't give. These are single points on ωB97X-D3(BJ)'s, so at least one of the two values is poor there."]}, "run_times": ["search over shapes, conformers and spins, with the learned potential OrbMol-v2, 3 runs (2 to 4 atoms): 12 to 22 s each on 4 vCPUs (AMD EPYC).", "ωB97X-D3(BJ) relaxations of a neutral species, with its vibrations, and its single points in four functionals and with spin–orbit coupling, and its ions at that structure, its Hartree–Fock orbitals and its dipole in small fields, in PySCF, 5 runs (1 to 4 atoms): 6 to 470 s each on 4 vCPUs (AMD EPYC, Intel Xeon).", "CCSD(T) in a quadruple-zeta basis, in PySCF, 9 runs (3 to 4 atoms): 97 to 359 s each on 8 vCPUs (AMD EPYC).", "search over the ions' shapes, conformers and spins, with the learned potential OrbMol-v2, 2 runs (3 to 4 atoms): 22 to 24 s each on 4 vCPUs (AMD EPYC).", "ωB97X-D3(BJ) relaxations of a cation, with its vibrations, and its single points in four functionals and with spin–orbit coupling, in PySCF, 5 runs (1 to 4 atoms): 4 to 238 s each on 4 vCPUs (AMD EPYC, Intel Xeon).", "ωB97X-D3(BJ) relaxations of an anion, with its vibrations, and its single points in four functionals and with spin–orbit coupling, in PySCF, 4 runs (1 to 4 atoms): 4 to 444 s each on 4 vCPUs (AMD EPYC, Intel Xeon).", "CCSD(T) in a quadruple-zeta basis, in PySCF, 8 runs (1 to 2 atoms): 4 to 128 s each on 4 vCPUs (AMD EPYC).", "ωB97X-D3(BJ) relaxations of an anion, in PySCF (2 atoms): 14 s on 4 vCPUs (AMD EPYC).", "a repeat of two charges' ωB97M-V single points, for the orbital between them, in PySCF (4 atoms): 62 s on 4 vCPUs (Intel Xeon)."]}